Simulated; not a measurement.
{"formula": "ScCoSi2", "space_group": "Immm", "property": "electric field gradients and quadrupole couplings", "method": {"name": "r²SCAN", "program": "dft", "known_error": "In our tests on 74 crystals, 83 quadrupole couplings of various elements lay typically 10% from the measured ones, and within 25% four times in five, though small ones can be far off."}, "notes": ["The gradients are for atoms at rest. Vzz is the tensor's principal value of largest size. A coupling is the size of eQVzz/h, for the isotope's tabulated quadrupole moment Q (Stone, IAEA, INDC(NDS)-0833, 2021). A site's number counts its element's sites in the structure's order.", "The remaining notes are on the crystal's structure and ground state.", "r²SCAN puts the magnetic metals Cr, Fe and Co too low in energy beside many of their compounds, so one that has been made can seem unstable, most of all where that element is among its competing phases."], "caution": "Some of these results are doubtful; see the notes after them.", "values": {"sites": {"Sc1": {"Vzz_1e21_V_per_m2": 2.92, "asymmetry": 0.81, "Vzz_axis": "along b", "isotope": "45Sc", "quadrupole_coupling_size_MHz": 15.5, "highest_NQR_line_MHz": 3.09}, "Sc2": {"Vzz_1e21_V_per_m2": -1.43, "asymmetry": 0.67, "Vzz_axis": "along b (towards a neighbouring Si)", "isotope": "45Sc", "quadrupole_coupling_size_MHz": 7.6, "highest_NQR_line_MHz": 1.55}, "Co": {"Vzz_1e21_V_per_m2": 2.69, "asymmetry": 0.93, "isotope": "59Co", "quadrupole_coupling_size_MHz": 27.3, "highest_NQR_line_MHz": 5.31}, "Si1": {"Vzz_1e21_V_per_m2": -6.55, "asymmetry": 0.36}, "Si2": {"Vzz_1e21_V_per_m2": -2.67, "asymmetry": 0.46}, "Si3": {"Vzz_1e21_V_per_m2": 4.92, "asymmetry": 0.16}}}, "structure": {"cell": {"a": 3.891, "b": 8.153, "c": 14.66}, "sites": [["Sc", "4g", 0, 0.2369, 0], ["Sc", "4i", 0, 0, 0.2078], ["Co", "8l", 0, 0.2507, 0.3542], ["Si", "4i", 0, 0, 0.4155], ["Si", "4j", 0.5, 0, 0.0785], ["Si", "8l", 0, 0.3396, 0.1981]], "relaxed_in": "r²SCAN", "starting_structure": "a calculated one from the Alexandria database"}, "ground_state": {"method": "r²SCAN", "program": "dft", "energy_above_hull_meV_per_atom": 49, "magnetic_order": "none"}, "notes_on_the_results": {"notes": ["At Co, Si1, Si2 and Si3, a coarser mesh of k-points may change the gradient by up to a quarter, or by 0.04 × 10²¹ V/m² where it is small.", "Where the asymmetry is near 1, Vzz's sign and axis say little.", "The remaining notes are on the crystal's structure and ground state.", "The crystal lies 49 meV per atom above another structure of this formula, one from our own calculations in space group P6_3/mmc."]}, "run_times": {"this_property": ["r²SCAN single point with electric field gradients, 2 runs (16 atoms): 14 s (400 k-points) and 25 s (960 k-points) on 16 vCPUs (Intel Xeon)."]}}